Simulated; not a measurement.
{"material": "Fd-3m C(111) on Fm-3m Cu(111)", "what": "A dielectric film's permittivity, and the inverse capacitance of its ideal interface, calculated in r²SCAN+rVV10", "check_against_measurements": "The interface capacitance from this method failed its check against measurements, so it is only an ideal, abrupt interface's and shouldn't be taken for a real device's. On six measured capacitors it did worse than guessing, being about 60 m²/F too low for two of amorphous Al₂O₃, for which sapphire stood in, and from 7 too low to 9 too high for the others. The permittivities were far better than guessing, but also missed the bars that were set beforehand: the static one through a few crystals with soft modes, and the electronic one narrowly.", "cell": {"method": "Both lattices are from r²SCAN+rVV10 in VASP, and the electrode is strained to fit the film. This is the pair's smallest fit, whose faces needn't be those that would grow. The learned potential PET-MAD, with D3's dispersion, relaxed 32 placings and chose the endings and how the two lie. r²SCAN+rVV10 in our DFT code then relaxed the stack to 0.01 eV/Å, within any symmetry that it nearly had, and with the electrode's last 3 Å held where that potential left it. The DFT runs have no spin. It wasn't searched for unstable modes, and nothing tests whether the two would react.", "film": {"bulk_lattice_lengths_A": [3.559, 3.559, 3.559], "atoms": 23, "thickness_between_outer_atoms_A": 22.1, "plane_at_the_interface_before_relaxing": "1 C"}, "electrode": {"bulk_lattice_lengths_A": [3.569, 3.569, 3.569], "atoms": 5, "thickness_between_outer_atoms_A": 8.2, "plane_at_the_interface_before_relaxing": "1 Cu", "strain_in_the_plane": "−0.3% and −0.3%"}, "shortest_distance_across": "2.03 Å, from the electrode's Cu to the film's C"}, "warnings": ["Hydrogen closes the film's outer face."], "with_frozen_ions": {"method": "r²SCAN+rVV10, with electrons and then holes drawn in by a charged sheet over the film. The ions are frozen.", "program": "our DFT code", "no_value": "The gate changed the filling of the film's own levels by more than our limit, which is 2% of the added carriers, with both electrons and holes. That says nothing of a real stack's leakage, since this functional's gaps are too narrow and the levels may belong to the film's cut faces."}, "bulk_crystal": {"method": "The dielectric response of the film's bulk crystal in r²SCAN+rVV10, along the film's normal, at 0 K and in a fixed cell", "program": "our DFT code", "known_error": "Against measurements, the electronic value was 5% too high on average (41 crystals). The static one was a median of 5% off (43), but up to 60% too high where a mode is soft, and over three times too high in rutile.", "pressure_at_this_lattice_GPa": -0.5, "static_permittivity": 5.79, "electronic_permittivity": 5.79}, "structure": {"about": "As relaxed above. The first 23 atoms are the film's.", "cell_in_the_plane_A": [[2.516, 0.0], [-1.258, 2.179]], "symbols": "C C C C C C C C C C C C C C C C C C C C C C H Cu Cu Cu Cu Cu", "positions_A": "0.00 0.00 37.21; 1.26 0.73 36.72; 1.26 0.73 35.18; 0.00 1.45 34.66; 0.00 1.45 33.12; 0.00 0.00 32.61; 0.00 0.00 31.07; 1.26 0.73 30.56; 1.26 0.73 29.02; 0.00 1.45 28.50; 0.00 1.45 26.96; 0.00 0.00 26.45; 0.00 0.00 24.91; 1.26 0.73 24.39; 1.26 0.73 22.85; 0.00 1.45 22.34; 0.00 1.45 20.80; 0.00 0.00 20.29; 1.26 2.18 18.74; 1.26 0.73 18.24; 1.26 0.73 16.65; 0.00 1.45 16.20; 0.00 0.00 38.32; 1.26 0.73 6.00; 0.00 1.45 8.03; 1.26 2.18 10.07; 1.26 0.73 12.11; 0.00 1.45 14.18"}, "run_times": ["structure search with the learned potential PET-MAD and D3 (28 atoms): 92 s on 16 vCPUs (AMD EPYC).", "r²SCAN+rVV10 relaxation of the stack in our DFT code (28 atoms): 20 s on 16 vCPUs (AMD EPYC).", "r²SCAN+rVV10 gating of the stack with frozen ions in our DFT code, 2 runs (28 atoms): 26 to 43 s each on 16 vCPUs (AMD EPYC).", "r²SCAN+rVV10 dielectric response of the bulk crystal in our DFT code (2 atoms): 11 s on 16 vCPUs (AMD EPYC)."]}